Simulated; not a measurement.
{"formula": "SrCu2O2", "space_group": "I4_1/amd", "property": "dielectric response", "method": {"name": "r²SCAN perturbation theory, at 0 K", "program": "dft", "known_error": "In our tests against measurements, in r²SCAN, electronic permittivities over 5, in transition metals' compounds, were typically 16% too high (12 crystals), and static ones under 20 in those compounds were 13% off (10, mostly measured at room temperature)."}, "notes": ["Our six compounds of Cu had electronic permittivities 15 to 38% too high.", "The indices and the reflectance, at normal incidence, hold well below the gap and above the vibrations, and the polarisability is by Clausius and Mossotti's relation. A single permittivity is a mean over directions, and the single index and the reflectance follow from the mean electronic permittivity. The principal indices are listed lowest first, and the birefringence is their spread.", "Tensors have x along a and y in the plane of a and b, and a Born tensor is that of the atom at its site's listed position, with a row for each direction of the field.", "The listed frequencies are harmonic, at Γ and transverse, with each degenerate set given once. Stability away from Γ wasn't calculated.", "The remaining notes are on the crystal's structure and ground state.", "r²SCAN binds monovalent Cu in oxides too weakly against divalent Cu and the metal, by about 0.1 eV for each Cu atom in our test against measurement. So it makes Cu₂O unstable against CuO and Cu, though the real one is stable.", "r²SCAN puts Cu's and Ag's filled d levels too high, so such a compound's gap is typically 0.8 to 1.5 eV too narrow, and can close."], "values": {"static_permittivity": 13.6, "electronic_permittivity": 5.56, "ionic_permittivity": 7.99, "refractive_index": 2.36, "principal_refractive_indices": [2.311, 2.382, 2.382], "birefringence": 0.071, "reflectance_below_the_gap": 0.164, "electronic_polarisability_Å3_per_formula_unit": 10.5, "static_permittivity_tensor": [[15.9, 0, 0], [0, 15.9, 0], [0, 0, 8.83]], "electronic_permittivity_tensor": [[5.68, 0, 0], [0, 5.68, 0], [0, 0, 5.34]], "born_charges_e": [{"site": "Sr", "mean": 2.77, "tensor": [[2.71, 0, 0], [0, 2.71, 0], [0, 0, 2.88]]}, {"site": "Cu", "mean": 0.59, "tensor": [[-0.03, 0, 0], [0, 1.07, 0.61], [0, 0.35, 0.74]]}, {"site": "O", "mean": -1.98, "tensor": [[-2.22, 0, 0], [0, -1.52, 0], [0, 0, -2.18]]}], "infrared_active_frequencies_cm-1": [57, 113, 126, 127, 222, 249, 590, 594], "permittivity_that_each_adds": [1.43, 1.83, 2.32, 0.12, 0.69, 0.86, 0.39, 0.35], "other_optical_frequencies_cm-1": [80, 122, 138, 141, 145, 180, 204, 514, 534, 534, 609], "highest_polar_longitudinal_frequency_cm-1": 653}, "structure": {"origin_choice": 2, "cell": {"a": 5.458, "c": 9.796}, "sites": [["Sr", "4a", 0, 0.75, 0.125], ["Cu", "8d", 0, 0, 0.5], ["O", "8e", 0, 0.25, 0.1251]], "relaxed_in": "r²SCAN", "starting_structure": "a calculated one from the Materials Project"}, "ground_state": {"method": "r²SCAN", "program": "dft", "energy_above_hull_meV_per_atom": 29, "magnetic_order": "none"}, "notes_on_the_results": {"notes": ["Of the 7.99 that the ions add to the mean permittivity, 2.32 comes from the vibration at 126 cm⁻¹ (kinetic energy 51% Cu, 36% Sr and 14% O), 1.83 from that at 113 cm⁻¹ (67% Cu, 19% O and 13% Sr) and 1.43 from that at 57 cm⁻¹ (82% Cu and 16% Sr). The polar vibrations' mean frequency, weighted by what each adds and taken over inverse squares, is 102 cm⁻¹.", "The lowest optical vibration's kinetic energy is 82% Cu and 16% Sr, and the highest one's 75% O and 25% Cu.", "The structure's symmetry forbids piezoelectricity."]}, "run_times": {"this_property": ["r²SCAN DFPT Γ-point phonons, permittivity and Born charges with their ground state (10 atoms, 5×5×5 k-mesh, 6×6×6 k-mesh for the field's response in a reduced basis): 2.7 min on 16 vCPUs (AMD EPYC)."]}}